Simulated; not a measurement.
{"formula": "Zn2SnGeAs4", "space_group": "I-4", "property": "effective masses", "method": {"name": "r²SCAN without spin–orbit coupling or phonons, as the bare bands' conductivity masses, averaged over each edge's carriers at 300 K", "program": "The DFT code and BoltzTraP2 26.3.1", "known_error": "In our tests against HSE06 with spin–orbit coupling, r²SCAN's mean masses were 8% off for the electrons of 12 semiconductors and 13% off for the holes of nine, which were mostly too light."}, "notes": ["A carrier's mass is the harmonic mean over directions.", "The distance to the next band is the least at one k-point, among the states within 0.1 eV of the edge.", "A density-of-states mass gives the effective density of states at 300 K, and can lie under the conductivity mass where a band isn't parabolic.", "Spin–orbit coupling on its heavy atoms can change the masses markedly."], "caution": "The crystal's structure or ground state is in some doubt; see the notes after the results.", "structure": {"cell": {"a": 5.767, "c": 11.492}, "sites": [["Zn", "2a", 0, 0, 0], ["Zn", "2c", 0, 0.5, 0.25], ["Sn", "2b", 0, 0, 0.5], ["Ge", "2d", 0, 0.5, 0.75], ["As", "8g", 0.236, 0.2392, 0.8698]], "relaxed_in": "r²SCAN", "starting_structure": "a calculated one from the Open Quantum Materials Database"}, "values": {"electron_mass_mₑ": 0.042, "electron_masses_by_direction_mₑ": {"in the ab plane": 0.041, "along c": 0.043}, "electron_density_of_states_mass_mₑ": 0.037, "effective_density_of_conduction_states_at_300_K_per_cm3": 1.8e+17, "conduction_bottom_at": "Γ", "distance_to_the_next_conduction_band_eV": 0.97, "hole_mass_mₑ": 0.38, "hole_masses_by_direction_mₑ": {"in the ab plane": 0.38, "along c": 0.37}, "hole_density_of_states_mass_mₑ": 1.2, "effective_density_of_valence_states_at_300_K_per_cm3": 3.3e+19, "valence_top_at": "Γ", "distance_to_the_next_valence_band_eV": 0.0}, "ground_state": {"method": "r²SCAN", "program": "dft", "energy_above_hull_meV_per_atom": 6, "magnetic_order": "none"}, "notes_on_the_results": {"notes": ["Three bands meet at the valence top.", "The remaining notes are on the crystal's structure and ground state.", "In r²SCAN, a gap as narrow as this crystal's is often half the real one, or less."]}, "run_times": {"this_property": ["r²SCAN single point with band energies (8 atoms, 128 k-points, bands at 39 k-points): 15 s on 4 vCPUs (AMD EPYC).", "r²SCAN single point with band energies, 5 runs (8 atoms, 128 k-points): from 10 s (bands at 171 k-points) to 25 s (bands at 320 k-points) on 16 vCPUs (AMD EPYC), summing to 91 s.", "BoltzTraP2, band interpolation and Boltzmann transport (8 atoms, 4 bands, 702 irreducible k-points): 15 s on 4 vCPUs (AMD EPYC).", "Together these used 26 vCPU-minutes."]}}